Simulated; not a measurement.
{"formula": "CeCoO3", "space_group": "Cmcm", "property": "a calculation that gave no result", "of": {"calculation": "magnetocrystalline anisotropy", "settings": {"functional": "r2SCAN", "self-consistent": false}}, "method": {"name": "magnetocrystalline anisotropy, for the crystal as relaxed in r²SCAN+U (U = 1 eV on Ce and 2.3 eV on Co)", "program": "dft"}, "notes": ["The remaining notes are on the crystal's structure and ground state.", "In our tests on oxides, the gap in r²SCAN with a U missed measured ones by 0.5 eV on average, and was about as often too wide as too narrow.", "r²SCAN+U can choose the wrong magnetic order, or give one to a crystal that really has none."], "caution": "The crystal's structure or ground state is in some doubt; see the notes after the results.", "structure": {"cell": {"a": 3.265, "b": 9.826, "c": 7.246}, "sites": [["Ce", "4c", 0, 0.2516, 0.25], ["Co", "4a", 0, 0, 0], ["O", "4c", 0, 0.9137, 0.25], ["O", "8f", 0, 0.3576, 0.5617]], "relaxed_in": "r²SCAN+U (U = 1 eV on Ce and 2.3 eV on Co)", "starting_structure": "a calculated one from the Alexandria database"}, "ground_state": {"method": "r²SCAN+U", "program": "dft", "energy_above_hull_meV_per_atom": 145, "magnetic_order": "antiferromagnetic"}, "notes_on_the_results": {"notes": ["The anisotropy is not settled, since the spins' response to spin–orbit coupling comes out unstable. An unstable response may be the method's fault, or the calculated collinear order may be no minimum.", "The remaining notes are on the crystal's structure and ground state.", "Another structure of this formula, one built by analogy with a form of NdCoO₃, in space group Pnma, lies 75 meV per atom below the crystal."]}, "run_times": {"this_calculation": ["r²SCAN single point with force-theorem magnetic anisotropy, stopped by an error, 3 runs (20 atoms, 48 k-points, spin-polarised): 34 to 98 s each on 16 vCPUs (Intel Xeon), summing to 2.8 min."]}}